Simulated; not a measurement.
{"formula": "Tm2ZnS4", "space_group": "Pnma", "property": "Bader charges", "method": {"name": "r²SCAN, with Bader's analysis of the density", "program": "our DFT code", "known_error": "In our tests on ten compounds of lanthanides with 4f in the core, our DFT code's charge on the lanthanide was 0.03 to 0.08 e higher than VASP's, and no other element's differed by more."}, "notes": ["A Bader charge is not an oxidation state: in a salt it's usually smaller, and in an alloy it also counts how the atoms share the space.", "Our own script averages the atoms' charges, and gives any maximum of the density on a bond between two like atoms of a non-metal or metalloid to those atoms.", "The remaining notes are on the crystal's structure and ground state.", "Tm is calculated as trivalent, with its 4f electrons held in the core, so their moment and levels are left out. Its PAW file is pslibrary's, regenerated with an added f projector that was set by agreement with VASP.", "Tm's empty 4f level may really lie below the conduction band, and narrow the gap.", "The gap in r²SCAN is usually too narrow, unless a real 4f level lies inside it."], "caution": "The crystal's structure or ground state is in some doubt; see the notes after the results.", "structure": {"cell": {"a": 13.311, "b": 7.748, "c": 6.253}, "sites": [["Tm", "4a", 0, 0, 0], ["Tm", "4c", 0.2345, 0.25, 0.4962], ["Zn", "4c", 0.4084, 0.25, 0.912], ["S", "4c", 0.0707, 0.25, 0.7442], ["S", "4c", 0.4099, 0.25, 0.2761], ["S", "8d", 0.1681, 0.5121, 0.2436]], "relaxed_in": "r²SCAN", "starting_structure": "a measured one from the Crystallography Open Database"}, "values": {"mean_charges_e": {"Tm": 2.02, "Zn": 0.95, "S": -1.25}, "mean_basin_volumes_Å3": {"Tm": 14.5, "Zn": 13.3, "S": 29.7}}, "ground_state": {"method": "r²SCAN", "program": "our DFT code", "energy_above_hull_meV_per_atom": 10, "magnetic_order_without_4f_moments": "none"}, "notes_on_the_results": {"notes": ["The remaining notes are on the crystal's structure and ground state.", "Learned potentials relaxed some other structures of this formula and put them higher, and DFT didn't calculate them, so one may still be lower."]}, "run_times": {"this_property": ["Our DFT code, r²SCAN single point with Bader charges (28 atoms, 72 k-points): 21 s on 16 vCPUs (AMD EPYC)."]}}